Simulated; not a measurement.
{"formula": "Ti2Cr3Si4", "space_group": "P2_1/c", "property": "altermagnetism and spin splitting", "method": {"name": "r²SCAN", "program": "dft", "known_error": "Its classing of a given order agreed with a second analysis for all 137 antiferromagnets in our tests, so it is as sure as the calculated order and structure."}, "notes": ["The remaining notes are on the crystal's structure and ground state.", "r²SCAN puts the magnetic metals Cr, Fe and Co too low in energy beside many of their compounds, so one that has been made can seem unstable, most of all where that element is among its competing phases.", "r²SCAN can give a metal moments that are too large, or that the real one lacks, and can choose the wrong order."], "values": {"is_altermagnet": false, "largest_spin_moment_within_a_sphere_μB": 1.78, "best_other_order_less_best_altermagnet_meV_per_magnetic_atom": -45}, "structure": {"cell": {"a": 6.359, "b": 6.335, "c": 6.272, "beta": 109.67}, "sites": [["Ti", "4e", 0.3097, 0.1686, 0.4398], ["Cr", "2a", 0, 0, 0], ["Cr", "4e", 0.2518, 0.6615, 0.2492], ["Si", "4e", 0, 0.1338, 0.633], ["Si", "4e", 0.4162, 0.5428, 0.6417]], "relaxed_in": "r²SCAN", "starting_structure": "a calculated one from the Alexandria database"}, "ground_state": {"method": "r²SCAN", "program": "dft", "energy_above_hull_meV_per_atom": 19, "magnetic_order": "antiferromagnetic"}, "notes_on_the_results": {"notes": ["In the calculated order, spins are parallel out to 3.33 Å, and opposed in half of the Cr2–Cr2 pairs at 4.17 Å and in none of the Cr1–Cr1 pairs at 4.46 Å. An element's sites are numbered as they come in the structure. The real crystal's pattern can be another.", "It isn't an altermagnet, since a translation takes one spin's atoms to the other's, which makes the two spins' bands the same at every k-point. Of the orders that were searched, the best altermagnet lies 45 meV per Cr higher. That compares the best order of each sort on the structure and k-points of the search's rougher runs, and so leaves out what each gains by relaxing."]}}